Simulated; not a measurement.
{"material": "amorphous Zr₅₇Al₄₃ oxide", "family": "amorphous high-κ oxides", "design": {"base": "Zr", "second": "Al", "second_percent": 43, "third": null, "third_percent": 0, "fourth": null, "fourth_percent": 0, "nitrogen": 0}, "nominal_atomic_percent": {"Al": 15.44, "O": 64.09, "Zr": 20.47}, "method": "One cell of this glass, which learned potentials quenched from the melt and DFT then relaxed. One cell's values scatter about the glass's. Springs kept the hot anions from pairing. So fast a quench leaves more disorder than a real glass has, and the composition may really crystallise or unmix. VASP then calculated the cells in r²SCAN+rVV10 at one k-point, without spin. A cell counts as relaxed if no force is over 0.15 eV/Å. A learned potential proposes how the ions follow a strain or a field, and directions in which it slides are pinned. That can leave one cell's modulus a fifth too high. The moduli are Voigt's averages, an upper bound. Neighbours are counted within 1.32 times the cation's usual distance to its three nearest anions, and their means are over the cations. The mean bond length averages each kind of bond's median. The formation energy is from the elements' crystals and molecules, whose runs had their own cutoff and k-meshes, with no correction. The electrons' responses are plain r²SCAN's. The spectrum is of independent electrons on a finer mesh, with the empty bands raised by HSE06's shift. Tauc's line is fitted where α is 30,000 to 200,000 per cm, and no gap is given where it ends well below the cells' lowest transitions. The index is at 633 nm, from ε∞ in a finite field, with that spectrum's dispersion.", "check_against_measurements": {"summary": "Against measurements on dense films and bulk glasses of oxides and oxynitrides, this method's mean error, and its root-mean-square error in a change, were: density 1% low and 5% (45 cases); Young's modulus 18% low and 21% (29 cases); index 1% high and 3% (34 cases); dielectric constant κ 3% low and 37% (76 cases); Tauc gap 13% low and 23% (31 cases, and 1 with no value). Over amorphous materials of all sorts, they were 1% high and 2% for 50 bond lengths, and 1% high and 13% for 53 coordination numbers. No formation energy or thermal conductivity was compared.", "properties": {"density": {"bar": "met", "least_change_taken_as_resolved": "12%"}, "Young's modulus": {"bar": "missed, with an error in a change of 21% (23% among films), against a bar of 11% and 64% for predicting no change", "least_change_taken_as_resolved": "26%"}, "refractive index": {"bar": "missed, with an error in a change of 4.1% among films, against a bar of 3.5% and 19% for predicting no change", "least_change_taken_as_resolved": "7%"}, "dielectric constant κ": {"bar": "missed, with an error in a change of 37% (45% among films), against a bar of 15% and 90% for predicting no change", "least_change_taken_as_resolved": "57%"}, "Tauc gap": {"bar": "missed, with an error in a change of 23%, against a bar of 9% and 39% for predicting no change", "least_change_taken_as_resolved": "26%"}, "mean bond length": {"bar": "missed, with an error in a change of 2.7% among films, against a bar of 2% and 22% for predicting no change", "least_change_taken_as_resolved": "4%"}, "mean coordination number": {"bar": "missed, with an error in a change of 13% (15% among films), against a bar of 10% and 69% for predicting no change", "least_change_taken_as_resolved": "17%"}}}, "known_limit": "In the comparison with measurements, five of nine films with much La or Zr had a calculated κ of 1.6 to 1.8 times the measured one, though two of LaLuO₃ had a third too little. So a rise in κ that comes from adding either may not be real.", "atoms_in_the_cell": {"Al": 16, "O": 66, "Zr": 21}, "density_g_per_cm3": 4.705, "youngs_modulus_gpa": 137.255, "mean_coordination": 5.622, "mean_bond_length_angstrom": 2.011, "formation_energy_ev_per_atom": -3.486, "static_dielectric_constant": 19.019, "refractive_index": 2.014, "tauc_gap_ev": 5.467, "bulk_modulus_gpa": 115.766, "shear_modulus_gpa": 52.693, "electronic_dielectric_constant": 3.942, "hse06_gap_between_levels_at_gamma_ev": 5.38, "failures": [], "structure_from_the_learned_potential": {"cubic_cell_side_angstrom": 10.629, "positions_angstrom": {"Al": [[2.876, 1.807, 0.541], [8.731, 3.897, 1.932], [9.867, 3.435, 7.206], [9.967, 9.054, 6.158], [1.854, 6.716, 7.748], [9.65, 9.852, 1.386], [1.074, 4.988, 5.152], [0.963, 7.982, 10.451], [6.238, 8.292, 2.682], [7.112, 4.764, 7.33], [9.739, 5.143, 9.387], [5.043, 9.985, 6.277], [7.296, 0.059, 4.725], [7.103, 1.04, 2.111], [9.419, 8.426, 8.846], [7.858, 2.886, 10.22]], "O": [[9.578, 7.763, 4.827], [8.705, 4.385, 0.094], [0.541, 2.255, 7.68], [6.836, 7.144, 3.882], [0.99, 9.633, 5.89], [6.162, 3.331, 10.04], [2.725, 1.053, 4.303], [3.794, 0.777, 9.941], [5.072, 3.891, 4.957], [1.032, 5.646, 3.545], [5.214, 1.531, 3.545], [3.043, 5.416, 1.259], [2.072, 8.074, 3.501], [5.606, 0.476, 1.281], [10.508, 0.794, 0.997], [1.672, 6.431, 6.007], [6.322, 0.558, 6.119], [7.897, 3.928, 3.533], [4.157, 9.373, 4.859], [2.459, 3.861, 5.194], [5.67, 3.766, 7.555], [4.165, 6.495, 3.621], [10.286, 3.094, 2.604], [7.773, 2.48, 1.318], [7.871, 9.363, 9.092], [10.324, 9.258, 10.349], [8.065, 1.19, 3.655], [6.678, 5.449, 1.644], [3.727, 0.11, 7.146], [8.031, 10.478, 1.122], [9.536, 5.589, 2.118], [5.089, 8.929, 9.244], [0.276, 4.792, 8.008], [6.92, 6.437, 7.851], [2.721, 0.481, 1.766], [8.677, 2.175, 6.464], [5.046, 6.227, 9.994], [2.612, 8.547, 0.018], [0.133, 9.779, 2.841], [7.329, 5.343, 5.665], [4.545, 6.276, 6.312], [9.807, 10.17, 7.849], [8.547, 4.221, 8.194], [3.221, 2.725, 7.666], [2.888, 5.335, 8.24], [2.261, 2.903, 2.111], [0.618, 4.698, 10.415], [9.174, 8.145, 1.862], [0.997, 7.018, 1.284], [1.418, 2.087, 10.181], [9.205, 7.773, 7.205], [4.911, 3.956, 2.464], [6.767, 8.103, 0.99], [6.351, 0.818, 8.908], [1.539, 10.629, 8.416], [0.258, 1.461, 4.738], [6.449, 9.825, 3.483], [8.412, 9.857, 5.772], [10.231, 4.152, 5.583], [3.637, 3.263, 10.302], [6.001, 8.526, 6.644], [0.733, 7.545, 8.784], [8.816, 1.712, 9.249], [4.572, 8.653, 2.127], [9.14, 6.801, 9.762], [3.158, 8.003, 7.608]], "Zr": [[1.768, 3.637, 8.901], [3.316, 7.527, 5.091], [6.239, 5.114, 3.75], [4.97, 4.665, 0.551], [7.955, 0.452, 7.635], [4.884, 2.2, 8.869], [3.958, 4.378, 6.58], [3.18, 9.698, 8.994], [1.706, 0.73, 6.357], [5.08, 7.162, 8.235], [3.064, 7.326, 1.884], [3.759, 2.901, 3.732], [7.604, 7.372, 5.972], [4.248, 10.516, 3.029], [1.066, 4.676, 1.739], [6.466, 9.846, 10.479], [10.629, 0.755, 9.541], [8.205, 6.618, 0.922], [0.002, 7.578, 3.179], [9.221, 2.661, 4.527], [0.934, 1.074, 2.818]]}}, "structure_relaxed_by_dft": {"cubic_cell_side_angstrom": 10.63, "positions_angstrom": {"Al": [[2.868, 1.805, 0.538], [8.718, 3.894, 1.926], [9.866, 3.437, 7.201], [9.982, 9.059, 6.174], [1.856, 6.72, 7.748], [9.643, 9.857, 1.394], [1.073, 4.999, 5.146], [0.961, 7.979, 10.461], [6.248, 8.296, 2.681], [7.111, 4.752, 7.327], [9.732, 5.141, 9.386], [5.053, 9.989, 6.287], [7.311, 0.053, 4.722], [7.073, 1.049, 2.127], [9.423, 8.423, 8.851], [7.846, 2.875, 10.218]], "O": [[9.576, 7.767, 4.835], [8.696, 4.375, 0.084], [0.537, 2.258, 7.676], [6.844, 7.149, 3.881], [1.007, 9.638, 5.893], [6.151, 3.318, 10.024], [2.743, 1.063, 4.314], [3.784, 0.774, 9.947], [5.065, 3.878, 4.955], [1.038, 5.665, 3.541], [5.239, 1.534, 3.505], [3.042, 5.412, 1.256], [2.093, 8.094, 3.502], [5.592, 0.465, 1.271], [10.51, 0.795, 0.998], [1.669, 6.44, 6.007], [6.334, 0.556, 6.11], [7.893, 3.925, 3.53], [4.171, 9.373, 4.871], [2.451, 3.87, 5.187], [5.665, 3.758, 7.544], [4.172, 6.495, 3.617], [10.282, 3.085, 2.602], [7.75, 2.482, 1.318], [7.879, 9.366, 9.091], [10.326, 9.256, 10.357], [8.071, 1.188, 3.657], [6.683, 5.447, 1.645], [3.752, 0.119, 7.171], [8.024, 10.484, 1.137], [9.533, 5.567, 2.111], [5.087, 8.924, 9.255], [0.269, 4.792, 8.01], [6.923, 6.426, 7.848], [2.715, 0.487, 1.771], [8.676, 2.182, 6.467], [5.033, 6.225, 9.997], [2.609, 8.55, 0.027], [0.129, 9.787, 2.853], [7.334, 5.334, 5.661], [4.556, 6.272, 6.31], [9.82, 10.156, 7.844], [8.544, 4.216, 8.194], [3.211, 2.72, 7.653], [2.88, 5.332, 8.233], [2.251, 2.902, 2.102], [0.608, 4.706, 10.414], [9.181, 8.149, 1.87], [0.996, 7.019, 1.297], [1.414, 2.086, 10.178], [9.214, 7.77, 7.209], [4.912, 3.957, 2.461], [6.775, 8.102, 0.989], [6.343, 0.803, 8.892], [1.543, 0.007, 8.417], [0.264, 1.467, 4.746], [6.452, 9.833, 3.48], [8.426, 9.86, 5.774], [10.233, 4.158, 5.58], [3.626, 3.261, 10.289], [6.015, 8.535, 6.662], [0.743, 7.55, 8.791], [8.81, 1.704, 9.254], [4.58, 8.651, 2.133], [9.142, 6.805, 9.766], [3.161, 8.002, 7.606]], "Zr": [[1.759, 3.641, 8.901], [3.324, 7.531, 5.096], [6.237, 5.117, 3.751], [4.969, 4.654, 0.549], [7.954, 0.436, 7.635], [4.868, 2.182, 8.855], [3.955, 4.371, 6.574], [3.18, 9.689, 8.996], [1.709, 0.748, 6.359], [5.092, 7.162, 8.236], [3.072, 7.32, 1.877], [3.76, 2.901, 3.725], [7.615, 7.369, 5.968], [4.246, 10.511, 3.031], [1.049, 4.684, 1.743], [6.464, 9.85, 10.485], [10.63, 0.749, 9.544], [8.211, 6.619, 0.928], [0.02, 7.624, 3.196], [9.212, 2.67, 4.53], [0.925, 1.097, 2.815]]}}, "run_times": ["melt and quench on the learned potential PET-MAD-S 1.6 (with VASP's single points, to correct its pressure), 6 runs (103 atoms): 2,852 to 9,627 s each on 4 vCPUs (AMD EPYC, Intel Xeon).", "r²SCAN+rVV10 relaxation in VASP, 6 runs (103 atoms): 255 to 843 s each on 16 vCPUs (AMD EPYC, Intel Xeon).", "r²SCAN response to a field in VASP, 4 runs (103 atoms): 920 to 2,273 s each on 16 vCPUs (AMD EPYC, Intel Xeon).", "r²SCAN+rVV10 force constants in VASP, 4 runs (103 atoms): 579 to 1,008 s each on 16 vCPUs (AMD EPYC).", "r²SCAN+rVV10 elastic constants in VASP, 6 runs (103 atoms): 752 to 1,471 s each on 16 vCPUs (AMD EPYC, Intel Xeon).", "HSE06 levels in VASP, 4 runs (103 atoms): 160 to 267 s each on 16 vCPUs (AMD EPYC, Intel Xeon).", "r²SCAN optical spectrum in VASP, 4 runs (103 atoms): 547 to 759 s each on 16 vCPUs (AMD EPYC, Intel Xeon)."]}